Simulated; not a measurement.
{"formula": "SmBi2O4I", "space_group": "P4/mmm", "property": "electronic permittivity and Born charges", "method": {"name": "HSE06 perturbation theory, with the ions held, on the structure from r²SCAN", "program": "our DFT code", "known_error": "In our tests of HSE06 on 19 crystals without moments, the electronic permittivity was typically 2% from the measured one, and at worst 35% too low, but no tested crystal had 4f in the core."}, "notes": ["The indices and the reflectance, at normal incidence, hold well below the gap and above the vibrations, and the polarisability is by Clausius and Mossotti's relation. A single permittivity is a mean over directions, and the single index and the reflectance follow from the mean electronic permittivity. The principal indices are listed lowest first, and the birefringence is their spread.", "Tensors have x along a and y in the plane of a and b, and a Born tensor is that of the atom at its site's listed position, with a row for each direction of the field.", "The structure's stability wasn't tested in HSE06.", "The values leave out spin–orbit coupling.", "The remaining notes are on the crystal's structure and ground state.", "Sm is calculated as trivalent, with its 4f electrons held in the core, so their moment and levels are left out. Its PAW file is pslibrary's, regenerated with an added f projector that was set by agreement with VASP.", "Sm's empty 4f level may really lie below the conduction band, and narrow the gap.", "The gap in r²SCAN is typically 20 to 30% too narrow, by our tests.", "With spin–orbit coupling a gap in r²SCAN is usually too narrow, so it needn't be nearer the real one than the gap without.", "The ground state's values with spin–orbit coupling are our DFT code's without it, plus the changes that VASP finds in r²SCAN, since our DFT code can't add it with our PAW files that hold 4f electrons in the core."], "caution": "The crystal's structure or ground state is in some doubt; see the notes after the results.", "values": {"electronic_permittivity": 5.72, "refractive_index": 2.39, "principal_refractive_indices": [2.257, 2.456, 2.456], "birefringence": 0.2, "reflectance_below_the_gap": 0.168, "electronic_polarisability_Å3_per_formula_unit": 22.1, "electronic_permittivity_tensor": [[6.03, 0, 0], [0, 6.03, 0], [0, 0, 5.09]], "born_charges_e": [{"site": "Sm", "mean": 4.4, "tensor": [[3.75, 0, 0], [0, 3.75, 0], [0, 0, 5.7]]}, {"site": "Bi", "mean": 4.54, "tensor": [[5.33, 0, 0], [0, 5.33, 0], [0, 0, 2.97]]}, {"site": "O", "mean": -2.92, "tensor": [[-4.08, 0, 0], [0, -2.23, 0], [0, 0, -2.46]]}, {"site": "I", "mean": -1.79, "tensor": [[-1.8, 0, 0], [0, -1.8, 0], [0, 0, -1.79]]}]}, "structure": {"cell": {"a": 3.951, "c": 9.713}, "sites": [["Sm", "1a", 0, 0, 0], ["Bi", "2h", 0.5, 0.5, 0.2569], ["O", "4i", 0, 0.5, 0.1466], ["I", "1b", 0, 0, 0.5]], "relaxed_in": "r²SCAN", "starting_structure": "a measured one from the Crystallography Open Database"}, "ground_state": {"method": "r²SCAN", "program": "our DFT code", "energy_above_hull_meV_per_atom": 0, "magnetic_order_without_4f_moments": "none"}, "notes_on_the_results": {"notes": ["The remaining notes are on the crystal's structure and ground state.", "The ground state's band edges weren't searched for again with spin–orbit coupling, so its gap with that may be too wide."]}, "run_times": {"this_property": ["Our DFT code, HSE06 single point (8 atoms, 32 k-points): 31 s on 16 vCPUs (AMD EPYC).", "Our DFT code, HSE06 DFPT permittivity and Born charges with their ground state (8 atoms, 32 k-points, 128-point k-mesh for the field's response in a reduced basis, 576-point k-mesh for the sum of the electric susceptibility, 18-point k-mesh for the exact exchange in that response): 8.9 min on 32 vCPUs (AMD EPYC).", "Together these used 4.9 vCPU-hours."]}}